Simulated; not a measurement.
{"formula": "HfVSi2O7", "space_group": "C2", "property": "electric field gradients and quadrupole couplings", "method": {"name": "r²SCAN+U (U = 1 eV on V)", "program": "dft", "known_error": "In our tests on 74 crystals, none a known magnet or with a U, 83 quadrupole couplings lay typically 10% from the measured ones, but small ones can be far off, and in four salts with nearly degenerate d orbitals Fe's Mössbauer splittings were mostly 1.6 to 3 times too large."}, "notes": ["The gradients are for atoms at rest. Vzz is the tensor's principal value of largest size. A coupling is the size of eQVzz/h, for the isotope's tabulated quadrupole moment Q (Stone, IAEA, INDC(NDS)-0833, 2021). A site's number counts its element's sites in the structure's order.", "Spin–orbit coupling is left out, which can move the gradients at and beside Hf. In our tests it moved some heavy elements' by next to nothing, and Bi's in Bi₂Se₃ by over half.", "The gradients are those of the magnetic state, whose order, uneven filling of the orbitals or slight distortion can give a site a gradient or an asymmetry that the structure's symmetry forbids. Where it makes a site's atoms differ, the largest is given. An NQR line leaves out the hyperfine field of that order, which would split it.", "The remaining notes are on the crystal's structure and ground state.", "In our tests on oxides, the gap in r²SCAN with a U missed measured ones by 0.5 eV on average, and was about as often too wide as too narrow.", "r²SCAN+U can choose the wrong magnetic order, or give one to a crystal that really has none."], "caution": "Some of these results are doubtful; see the notes after them.", "structure": {"cell": {"a": 6.549, "b": 8.505, "c": 4.71, "beta": 102.14}, "sites": [["Hf", "2a", 0, 0, 0], ["V", "2a", 0, 0.3754, 0], ["Si", "4c", 0.2219, 0.6847, 0.4091], ["O", "2b", 0, 0.6733, 0.5], ["O", "4c", 0.1119, 0.1847, 0.2809], ["O", "4c", 0.2226, 0.8441, 0.2149], ["O", "4c", 0.2504, 0.0303, 0.7838]], "relaxed_in": "r²SCAN+U (U = 1 eV on V)", "starting_structure": "a calculated one from the Open Quantum Materials Database"}, "values": {"sites": {"Hf": {"Vzz_1e21_V_per_m2": 19.0, "asymmetry": 0.9, "isotope": "177Hf", "quadrupole_coupling_size_MHz": 1549, "highest_NQR_line_MHz": 303}, "V": {"Vzz_1e21_V_per_m2": 2.65, "asymmetry": 0.11, "Vzz_axis": "at 74° to its shortest bond (to O)", "isotope": "51V", "quadrupole_coupling_size_MHz": 3.33, "highest_NQR_line_MHz": 0.713}, "Si": {"Vzz_1e21_V_per_m2": 1.81, "asymmetry": 0.42}, "O1": {"Vzz_1e21_V_per_m2": 9.08, "asymmetry": 0.15, "isotope": "17O", "quadrupole_coupling_size_MHz": 5.62, "highest_NQR_line_MHz": 1.68}, "O2": {"Vzz_1e21_V_per_m2": -5.87, "asymmetry": 0.97, "isotope": "17O", "quadrupole_coupling_size_MHz": 3.64, "highest_NQR_line_MHz": 0.967}, "O3": {"Vzz_1e21_V_per_m2": 5.06, "asymmetry": 0.54, "isotope": "17O", "quadrupole_coupling_size_MHz": 3.13, "highest_NQR_line_MHz": 0.895}, "O4": {"Vzz_1e21_V_per_m2": 4.29, "asymmetry": 0.73, "isotope": "17O", "quadrupole_coupling_size_MHz": 2.65, "highest_NQR_line_MHz": 0.734}}}, "ground_state": {"method": "r²SCAN+U", "program": "dft", "energy_above_hull_meV_per_atom": 48, "magnetic_order": "antiferromagnetic"}, "notes_on_the_results": {"notes": ["By Löwdin's projections, V's d orbitals hold 3.50 electrons, and dxy + dx²−y² − (dxz + dyz)/2 − dz² is 0.00, with z along the axis of Vzz. These counts move charge from anions to cations, so they compare only between sites with like neighbours, and to about 0.03 electron. A positive imbalance makes Vzz more positive, but uneven p orbitals, which aren't counted, often outweigh it.", "Where the asymmetry is near 1, Vzz's sign and axis say little."]}, "run_times": {"this_property": ["r²SCAN+U single point with electric field gradients (22 atoms, 180 k-points, spin-polarised): 32 s on 16 vCPUs (AMD EPYC).", "r²SCAN+U single point (22 atoms, 180 k-points, spin-polarised): 59 s on 16 vCPUs (AMD EPYC).", "Together these used 24 vCPU-minutes."]}}